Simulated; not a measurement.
{"molecule": "MoH2", "what": "How molybdenum dihydride ionises, takes up an electron and breaks into ions, in the gas", "formula": "H2Mo", "about": "Each species is calculated as one molecule in vacuum, in its lowest form found. Molecules are chosen to fill series, and some have never been made.", "series": ["The ions of MH2, in the gas", "The ions of MoHX, in the gas", "The ions of MoX2, in the gas", "The ions of MoOₙH2, in the gas", "The ions of Mo(NtBu)ₙH2, in the gas", "The ions of MoCpₙH2, in the gas", "The ions of MoCp₂₋ₙHₙ, in the gas", "The ions of Mo(EtCp)ₙH2, in the gas", "The ions of Mo(EtCp)₂₋ₙHₙ, in the gas", "The ions of Mo(iPrCp)ₙH2, in the gas", "The ions of Mo(iPrCp)₂₋ₙHₙ, in the gas", "The ions of MoHₙ, in the gas", "The ions of MoH2Fₙ, in the gas", "The ions of MoH₂₋ₙFₙ, in the gas", "The ions of MoH2Clₙ, in the gas", "The ions of MoH₂₋ₙClₙ, in the gas", "Ions by the loss of H from MH2, in the gas", "Ions by the loss of H from MoHX, in the gas", "Ions by the loss of X from MoHX, in the gas", "Ions by the loss of X from MoX2, in the gas", "Ions by the loss of H from MoOₙH2, in the gas", "Ions by the loss of H from Mo(NtBu)ₙH2, in the gas", "Ions by the loss of H from MoCpₙH2, in the gas", "Ions by the loss of H from Mo(EtCp)ₙH2, in the gas", "Ions by the loss of H from Mo(iPrCp)ₙH2, in the gas", "Ions by the loss of H from MoHₙ, in the gas", "Ions by the loss of H from MoH2Fₙ, in the gas", "Ions by the loss of H from MoH2Clₙ, in the gas"], "method": {"program": "PySCF 2.15.1, with density fitting. Our own code converges most of its orbitals, by direct minimisation, moves the atoms, and does some of its sums in a faster order.", "structures": "Relaxed in ωB97X-D3(BJ) and def2-TZVP (def2-SVP on C and H past 12 atoms), with core potentials beyond Kr, and with diffuse s and p functions for an anion. Differences of its forces gave the harmonic vibrations. Hirshfeld's charges and spins rest on spherical, spin-restricted Hartree–Fock atoms in their ground configurations, with fractional fillings.", "search": "A neutral's shapes, conformers and spins were searched with the learned potential OrbMol-v2, and then with DFT. Each ion was relaxed in its likely spins, first in def2-SVP, from the neutral's structure, from forms that the potential proposed and, with up to 8 atoms, from stretched and bent ones. It's the lowest form that any start reached, even if its bonds changed. Other isomers weren't searched for, and may lie lower.", "energies": "Differences of single points on those structures, with all electrons and scalar relativity (X2C), in x2c-TZVPPall with diffuse s, p and d functions (on H, x2c-TZVPall with a diffuse s). Each electronic state is the lowest found in ωB97X-D3(BJ), and the other methods start from it. Open shells are unrestricted, and so is a singlet where that was found to lower it. The main method is ωB97M-V, whose VV10 term is added after convergence, and B2GP-PLYP is a double hybrid. Each species has the spin that is lowest in ωB97M-V, unless all three other functionals put another lower. PBE0, and r²SCAN more so, tend to spread a hole or an extra electron too widely, which makes such ions too stable. An anion counts only if it holds its electron, in ωB97M-V and at its own structure, since the energy of one that doesn't depends on the basis.", "CCSD(T)": "On BHandHLYP's determinant of the same state, in x2c-QZVPPall with diffuse s to f functions (on H, x2c-TZVPPall with diffuse s and p). The empty orbitals are cut to the natural ones with fillings over about 10⁻⁴, and MP2 adds the rest. The valence is correlated, with the outer core of groups 1 to 12 and the filled d shell of groups 13 and 14. It isn't extrapolated to a complete basis.", "shared_terms": "Every method's value includes the same spin–orbit shift, from two-component X2C with Boettger's screening, in a split-valence basis, with 30% exact and 70% non-collinear Slater exchange, whose spin part is scaled where a transition metal's spin would otherwise change. In tests that scaling itself lowered a state by up to 0.14 eV (2% of an ionisation energy), and which states had it isn't recorded. The shift can also miss much of a degenerate level's lowering, which matters most in small radicals of heavy metals. Adiabatic values and thresholds are for 0 K, with the same unscaled zero-point energies. Vertical ones have none. An affinity is positive where the anion lies below the neutral."}, "checks_against_measurements": ["On 24 measured vertical ionisation energies of transition metals' compounds (d⁰ and d¹⁰ halides and oxides, metallocenes and two carbonyls), ωB97M-V is off by a mean of 0.22 eV (2.3%), which passes the limit of 5% that was set beforehand, as do its trends. It had no case like this one, so this counts as unchecked.", "On 23 measured adiabatic ionisation energies of transition metals' compounds (small oxides, carbonyls, Cp compounds and three monofluorides), ωB97M-V is off by a mean of 0.22 eV (2.9%), which passes the limit of 5% that was set beforehand, as do its trends. It had no case like this one, so this counts as unchecked.", "On 36 measured adiabatic electron affinities of transition metals' compounds (mostly oxides and carbonyls, with only two halides), ωB97M-V is off by a mean of 0.20 eV (9.8%), which passes the limit of 12% that was set beforehand, as do its trends. It had no case like this one, so this counts as unchecked.", "On 14 measured vertical detachment energies (two thirds of them of metal halides' closed-shell anions), ωB97M-V is off by a mean of 0.13 eV (2.7%), but that is too few to judge. It gave no value for 1 more. Its mean signed error is -2.0%, and its largest is 0.22 eV. Its differences between related molecules are 17% off, and 5 of the 5 that are clearly not zero have the right sign. The other methods' mean errors are PBE0-D3(BJ) 11.1% on 14, r²SCAN-D4 15.0% on 14, B2GP-PLYP-D3(BJ) 5.4% on 14, CCSD(T) 1.2% on 14.", "On 16 measured thresholds of dissociative ionisation (of halomethanes, three hydrides and three carbonyls), ωB97M-V is off by a mean of 0.25 eV (2.1%), which passes the limit of 3% that was set beforehand, as do its trends. It had no case like this one, so this counts as unchecked.", "Vertical affinities and the other thresholds have no check of their own."], "check_of_the_search": "120 of these molecules, of up to 25 atoms, were drawn at random and calculated again from other starts, with twice the search. Of 63 main-group ones, 59 kept their ionisation energies and adiabatic affinity within 0.05 eV (about 0.5% of an ionisation energy), and in 1 a value changed by over 0.2 eV or only one search found the ion. Of 57 with a transition metal, 54 kept their ionisation energies and adiabatic affinity within 0.05 eV (about 0.5% of an ionisation energy), and in none a value changed by over 0.2 eV or only one search found the ion.", "check_in_a_second_code": "Psi4 1.11 repeated ωB97M-V's single points for 56 small molecules drawn at random, from its own first guess and with no search for the electronic state. Of 99 adiabatic ionisation energies and affinities, 88 agree within 0.02 eV (about 0.2% of an ionisation energy, or 1% of an affinity), and 9 differ by over 0.1 eV. In 8 of those Psi4's total energies are the higher, as they would be if it stopped in a higher state. The median difference is 0.3 meV. ", "doubts": ["Some of these results are doubtful; see the notes after them."], "ionisation": {"vertical_ionisation_energy": {"eV": {"ωB97M-V": 8.18, "PBE0-D3(BJ)": 8.33, "r²SCAN-D4": 8.42, "B2GP-PLYP-D3(BJ)": 8.24, "CCSD(T)": 8.27}, "agreement": "They agree on its sign, and span 0.24 eV (3% of ωB97M-V's).", "of_which_eV": {"spin–orbit": -0.01}}, "adiabatic_ionisation_energy": {"the_ion_is": "rearranged", "eV": {"ωB97M-V": 7.0, "PBE0-D3(BJ)": 7.12, "r²SCAN-D4": 7.32, "B2GP-PLYP-D3(BJ)": 6.96, "CCSD(T)": 7.01}, "agreement": "They agree on its sign, and span 0.36 eV (5% of ωB97M-V's).", "of_which_eV": {"zero-point": 0.1, "spin–orbit": 0.0}}, "the_ion's_relaxation_from_the_neutral's_structure_in_ωB97M-V_eV": -1.29, "the_orbital_that_is_emptied_in_ωB97M-V": {"percent_on": {"Mo 4d": 55, "Mo 5s": 36, "H 1s": 6}, "rms_radius_Å": 1.5, "without_that_electron_it_is_a": "quartet"}, "notes": ["MoH2⁺ has 1 new H–H contact at a bonding distance (0.77 Å).", "A spectrum is unlikely to show the adiabatic value, since that form is so unlike the neutral, and a barrier may lie between them.", "In the search's def2-SVP, the lowest form with the neutral's bonds is a quartet 0.9 eV higher, which may not be a minimum."]}, "attachment": {"vertical_electron_affinity": {"eV": {"ωB97M-V": 0.4, "PBE0-D3(BJ)": 0.32, "r²SCAN-D4": 0.34, "B2GP-PLYP-D3(BJ)": 0.3, "CCSD(T)": 0.44}, "agreement": "They agree on its sign, and span 0.14 eV (35% of ωB97M-V's).", "of_which_eV": {"spin–orbit": 0.02}}, "adiabatic_electron_affinity": {"eV": {"ωB97M-V": 1.02, "PBE0-D3(BJ)": 0.99, "r²SCAN-D4": 0.97, "B2GP-PLYP-D3(BJ)": 0.93, "CCSD(T)": 1.07}, "agreement": "They agree on its sign, and span 0.14 eV (14% of ωB97M-V's).", "of_which_eV": {"zero-point": 0.07, "spin–orbit": 0.0}}, "anion's_vertical_detachment_energy": {"eV": {"ωB97M-V": 2.0, "PBE0-D3(BJ)": 2.21, "r²SCAN-D4": 2.4, "B2GP-PLYP-D3(BJ)": 2.06, "CCSD(T)": 2.19}, "agreement": "They agree on its sign, and span 0.40 eV (20% of ωB97M-V's).", "of_which_eV": {"spin–orbit": -0.05}}, "the_ion's_relaxation_from_the_neutral's_structure_in_ωB97M-V_eV": -0.56, "the_extra_electron's_orbital_in_the_relaxed_anion_in_ωB97M-V": {"percent_on": {"Mo 5s": 51, "Mo 4d": 47}, "rms_radius_Å": 1.8, "without_that_electron_it_is_a": "quintet"}}, "breaking": {"a_threshold_is": "The least energy that an electron has to bring, for two parts at rest in their lowest forms. An ion can appear later than that, since no barrier or rate of breaking is calculated, and attachment happens only at the molecule's resonances, which aren't calculated either. A negative threshold means that the step gives out energy. To break a bond into neutrals or an ion pair, an electron usually has to excite the molecule first, which can take several eV more than the energy given. Only the breaks that are listed were calculated, and another, such as one within a ligand or the loss of H2 or HX, may need less.", "breaks": [{"parts": [{"species": "MoH", "name": "molybdenum monohydride", "spins": {"MoH": "sextet", "MoH⁺": "quintet", "MoH⁻": "quintet"}, "in_ωB97M-V_eV": {"adiabatic ionisation energy": 7.48, "adiabatic electron affinity": 0.53}}, {"species": "H", "name": "hydrogen atom", "spins": {"H": "doublet", "H⁺": "singlet", "H⁻": "singlet"}, "in_ωB97M-V_eV": {"adiabatic ionisation energy": 13.45, "adiabatic electron affinity": 0.76}}], "thresholds": [{"bond dissociation energy at 0 K": "MoH2 → MoH + H", "eV": {"ωB97M-V": 2.44, "PBE0-D3(BJ)": 2.3, "r²SCAN-D4": 2.37, "B2GP-PLYP-D3(BJ)": 2.35, "CCSD(T)": 2.38}, "agreement": "They agree on its sign, and span 0.14 eV (6% of ωB97M-V's).", "of_which_eV": {"zero-point": -0.15, "spin–orbit": 0.0}}, {"dissociative ionisation": "e⁻ + MoH2 → MoH⁺ + H + 2 e⁻", "eV": {"ωB97M-V": 9.92, "PBE0-D3(BJ)": 10.02, "r²SCAN-D4": 10.29, "B2GP-PLYP-D3(BJ)": 9.9, "CCSD(T)": 10.03}, "agreement": "They agree on its sign, and span 0.39 eV (4% of ωB97M-V's).", "of_which_eV": {"zero-point": -0.14, "spin–orbit": 0.0}, "dissociation_energy_of_MoH2⁺_into_these_in_ωB97M-V_eV": 2.93}, {"dissociative ionisation": "e⁻ + MoH2 → MoH + H⁺ + 2 e⁻", "eV": {"ωB97M-V": 15.89, "PBE0-D3(BJ)": 15.94, "r²SCAN-D4": 15.98, "B2GP-PLYP-D3(BJ)": 15.92, "CCSD(T)": 15.98}, "agreement": "They agree on its sign, and span 0.09 eV (1% of ωB97M-V's).", "of_which_eV": {"zero-point": -0.15, "spin–orbit": 0.0}, "dissociation_energy_of_MoH2⁺_into_these_in_ωB97M-V_eV": 8.9}, {"dissociative attachment": "e⁻ + MoH2 → MoH⁻ + H", "eV": {"ωB97M-V": 1.91, "PBE0-D3(BJ)": 1.95, "r²SCAN-D4": 2.01, "B2GP-PLYP-D3(BJ)": 1.93, "CCSD(T)": 1.81}, "agreement": "They agree on its sign, and span 0.20 eV (10% of ωB97M-V's).", "of_which_eV": {"zero-point": -0.17, "spin–orbit": 0.0}, "dissociation_energy_of_MoH2⁻_into_these_in_ωB97M-V_eV": 2.93}, {"dissociative attachment": "e⁻ + MoH2 → MoH + H⁻", "eV": {"ωB97M-V": 1.68, "PBE0-D3(BJ)": 1.72, "r²SCAN-D4": 1.69, "B2GP-PLYP-D3(BJ)": 1.84, "CCSD(T)": 1.66}, "agreement": "They agree on its sign, and span 0.18 eV (11% of ωB97M-V's).", "of_which_eV": {"zero-point": -0.15, "spin–orbit": 0.0}, "dissociation_energy_of_MoH2⁻_into_these_in_ωB97M-V_eV": 2.69}, {"ion pair": "e⁻ + MoH2 → MoH⁺ + H⁻ + e⁻", "eV": {"ωB97M-V": 9.16, "PBE0-D3(BJ)": 9.43, "r²SCAN-D4": 9.61, "B2GP-PLYP-D3(BJ)": 9.4, "CCSD(T)": 9.31}, "agreement": "They agree on its sign, and span 0.45 eV (5% of ωB97M-V's).", "of_which_eV": {"zero-point": -0.14, "spin–orbit": 0.0}}]}], "notes": ["In ωB97M-V the lowest dissociative ionisation here is e⁻ + MoH2 → MoH⁺ + H + 2 e⁻, at 9.92 eV. It's the lowest in the other methods too.", "In ωB97M-V the lowest dissociative attachment here is e⁻ + MoH2 → MoH + H⁻, at 1.68 eV. It's the lowest in the other methods too."]}, "structures": [{"species": "MoH2", "spin": "quintet", "⟨S²⟩_in_ωB97M-V": 6.03, "spins_relaxed": ["singlet", "triplet", "quintet"], "starts_relaxed": {"by the learned potential": 26, "by DFT": 15}, "in_ωB97X-D3(BJ)": {"parts": [{"part": "Mo", "count": 1, "Hirshfeld_charge_e": 0.34, "Hirshfeld_spin": 3.97}, {"part": "H", "count": 2, "distances_Å": {"Mo–H": 1.714}, "Hirshfeld_charge_e": -0.17, "Hirshfeld_spin": 0.01}], "angles_degrees": {"H–Mo–H": [109]}, "zero_point_energy_eV": 0.264, "harmonic_wavenumbers_cm⁻¹": "587 1824 1847", "atoms_Å": "Mo 0.000 0.000 0.000; H -0.158 -1.690 0.235; H 1.395 0.549 0.831"}}, {"species": "MoH2⁺", "spin": "sextet", "⟨S²⟩_in_ωB97M-V": 8.75, "spins_relaxed": ["doublet", "quartet", "sextet"], "starts_relaxed": {"by the learned potential": 40, "by DFT": 17}, "in_ωB97X-D3(BJ)": {"parts": [{"part": "Mo", "count": 1, "Hirshfeld_charge_e": 0.84, "Hirshfeld_spin": 4.89}, {"part": "H", "count": 2, "distances_Å": {"Mo–H": 2.133}, "Hirshfeld_charge_e": 0.08, "Hirshfeld_spin": 0.06}], "angles_degrees": {"H–Mo–H": [21]}, "zero_point_energy_eV": 0.363, "harmonic_wavenumbers_cm⁻¹": "905 936 4017", "atoms_Å": "Mo 0.000 0.000 0.000; H 1.121 -1.493 1.030; H 1.542 -0.867 1.190"}}, {"species": "MoH2⁻", "spin": "sextet", "⟨S²⟩_in_ωB97M-V": 8.76, "spins_relaxed": ["doublet", "quartet", "sextet"], "electronic_energies_of_other_low_spins_over_this_one_eV": {"quartet": {"ωB97M-V": 0.55, "PBE0-D3(BJ)": 0.61, "r²SCAN-D4": 0.58, "B2GP-PLYP-D3(BJ)": 0.58, "note": "This is a mixture of spins (⟨S²⟩ is 4.30 in ωB97M-V), so the pure quartet's gap may differ much."}}, "starts_relaxed": {"by the learned potential": 40, "by DFT": 16}, "in_ωB97X-D3(BJ)": {"parts": [{"part": "Mo", "count": 1, "Hirshfeld_charge_e": -0.34, "Hirshfeld_spin": 4.9}, {"part": "H", "count": 2, "distances_Å": {"Mo–H": 1.902}, "Hirshfeld_charge_e": -0.33, "Hirshfeld_spin": 0.05}], "angles_degrees": {"H–Mo–H": [180]}, "zero_point_energy_eV": 0.193, "harmonic_wavenumbers_cm⁻¹": "241 242 1200 1427", "atoms_Å": "Mo 0.000 0.000 0.000; H -1.063 -1.529 -0.387; H 1.056 1.537 0.378"}}], "notes_on_the_results": {"doubts": ["The methods disagree on the spin of MoH⁻: the septet is lower in PBE0-D3(BJ) and r²SCAN-D4, by up to 0.05 eV. The relaxed MoH⁻ is taken as the quintet in every method.", "In the reference determinant of CCSD(T), MoH⁻ is a mixture of spins (⟨S²⟩ is 6.57, against 6.00 for a pure quintet), which makes CCSD(T) and B2GP-PLYP-D3(BJ) less sure.", "In ωB97M-V, MoH2⁻ at the neutral's structure is a mixture of spins (⟨S²⟩ is 4.34, against 3.75 for a pure quartet), and no energy is corrected for that."]}, "run_times": ["search over shapes, conformers and spins, with the learned potential OrbMol-v2, 2 runs (2 to 3 atoms): 11 to 13 s each on 4 vCPUs (AMD EPYC).", "ωB97X-D3(BJ) relaxations of a neutral species, with its vibrations, and its single points in four functionals and with spin–orbit coupling, and its ions at that structure, its Hartree–Fock orbitals and its dipole in small fields, in PySCF, 3 runs (1 to 3 atoms): 6 to 165 s each on 4 vCPUs (AMD EPYC).", "CCSD(T) in a quadruple-zeta basis, in PySCF, 9 runs (1 to 3 atoms): 4 to 85 s each on 4 vCPUs (AMD EPYC).", "search over the ions' shapes, conformers and spins, with the learned potential OrbMol-v2 (3 atoms): 19 s on 4 vCPUs (AMD EPYC).", "ωB97X-D3(BJ) relaxations of a cation, with its vibrations, and its single points in four functionals and with spin–orbit coupling, in PySCF, 3 runs (1 to 3 atoms): 4 to 91 s each on 4 vCPUs (AMD EPYC).", "ωB97X-D3(BJ) relaxations of an anion, with its vibrations, and its single points in four functionals and with spin–orbit coupling, in PySCF, 3 runs (1 to 3 atoms): 4 to 151 s each on 4 vCPUs (AMD EPYC)."]}